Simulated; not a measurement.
{"formula": "Ag2TiF6", "space_group": "P4_2/mnm", "property": "point defect", "of": {"defect": "Ti vacancy"}, "method": {"name": "r²SCAN supercell at one k-point, searched from several starting structures in PBEsol, corrected for its size, and set against HSE06's band edges", "program": "VASP 6.6.1, with our DFT code for the band edges and the permittivity, and pydefect 0.10.1 for the correction"}, "notes": ["Charges from +4 to −4 were calculated, in a supercell of 72 atoms whose images lie 10.4 Å apart. There, at one mean-value k-point, away from Γ, VASP relaxed 63 defect structures with PBEsol, and then, with r²SCAN, the best at each charge that the defect held. A relaxation stops, often at its first step in the second functional, once it is predicted to gain under 4 meV more in the first or 8 meV in the second, and that gain is counted. One that runs out of steps may have up to 50 meV left. The size correction (after Kumagai and Oba) uses a static permittivity of 7.8 to 8.9 by axis.", "The remaining notes are on the crystal's structure and ground state.", "r²SCAN puts Cu's and Ag's filled d levels too high, so such a compound's gap is typically 1 to 2 eV too narrow, and can close."], "caution": "Some of these results are doubtful; see the notes after them.", "values": {"stable_charges": null, "transition_levels": null, "formation_energy_with_fermi_level_at_valence_band_top_eV": null, "formation_energy_with_fermi_level_in_mid_gap_eV": null}, "structure": {"cell": {"a": 5.188, "c": 10.321}, "sites": [["Ag", "4e", 0, 0, 0.3406], ["Ti", "2a", 0, 0, 0], ["F", "4f", 0.2548, 0.2548, 0], ["F", "8j", 0.3226, 0.3226, 0.3683]], "relaxed_in": "r²SCAN", "starting_structure": "a calculated one from the Alexandria database"}, "ground_state": {"method": "r²SCAN", "program": "our DFT code", "energy_above_hull_meV_per_atom": 11, "magnetic_order": "none"}, "notes_on_the_results": {"notes": ["The band edges are HSE06's, by our DFT code, 4.2 eV apart. Aligned by the mean electrostatic potential, HSE06's valence-band top lies 1.02 eV below r²SCAN's, and its conduction-band bottom 0.68 eV above r²SCAN's, whose gap is 2.52 eV with the supercell's settings. Unless it is said below, a deep level stays put while those edges move, so its depth changes by that edge's shift.", "The defect's levels aren't settled, since at a charge of +3, −1 and −2 the whole cell rearranged. Started from the same rearrangement, the perfect supercell gains nothing that matters in PBEsol, so the rearrangement is the defect's own, and reaches too far for this cell.", "The study goes on without counting those runs of the defect, so none of the numbers below is settled. That leaves no calculated state at a charge of +3 and −1, though one there may be stable. It may lie far lower, so any formation energy below may be far too high, and any charge beyond those that were calculated is a guess. As the Fermi level rises through the gap, the defect's charge goes from +1 to 0, then −3, then −4. (+1/0) lies 0.00 eV above the valence-band top and 4.22 eV below the conduction-band bottom. (0/−3) isn't settled: at a charge of −1, a state that holds its hole may be missing. The charge of 0 may not be stable at all, since the state at a charge of −1 may lie lower. (−3/−4) lies 2.66 eV above the valence-band top and 1.56 eV below the conduction-band bottom.", "At a charge of −4, one F atom nearby moves 2.3 Å away from the site, and then has 4 Ag at 2.19 to 2.50 Å, while 2 other F atoms move 1.7 to 2.2 Å. At a charge of −3, with one unpaired electron and 44% of the atoms' spin on two Ag, one F atom nearby moves 2.2 Å away from the site, and then has 3 Ag at 2.10 to 2.42 Å, while 2 other F atoms move 1.9 to 2.2 Å. At a charge of 0, one Ag atom nearby moves 4.1 Å, into the empty site, and then has 4 F at 1.97 to 2.10 Å. At a charge of +1, with one unpaired electron and 67% of the atoms' spin on two Ag and one F, one Ag atom nearby moves 2.4 Å towards the site, and then has 4 F at 1.98 to 2.24 Å, while one other Ag atom moves 1.6 Å towards the site.", "Formation energy, not settled: −0.10 eV with the Fermi level in mid-gap (0.61 eV at the valence-band top and −7.99 eV at the conduction-band bottom), under the conditions of growth that favour the defect most, with a chemical potential, counted from the element at 0 K, of −12.52 eV for Ti, in equilibrium with solid AgTiF₅ (structure by analogy) and solid AgF₂ from the Materials Project. Under the conditions that favour it least, it costs 4.65 eV more. Where the energy is below zero, the defect would form until it had moved the Fermi level.", "At a charge of −4 the defect can capture a hole from the valence-band top, which frees 2.66 eV. Its luminescence isn't settled, since its levels aren't, so these numbers are only for information. The atoms then move, by 9.8 amu^½ Å in mass-weighted distance, and give 0.58 eV to phonons, so the emission peaks at 2.08 eV. Of that relaxation, 0.29 eV is the correction for the cell's size, mostly for the ions' polarisation beyond it. The motion and its forces are only those within the cell. By the forces that set off that motion, the phonons' mean energy is 27 meV, and so the Huang–Rhys factor is 22. That makes the band 0.29 eV wide at half its height in the cold, and 0.42 eV at 300 K. The two states' parabolas cross 1.9 eV up, which is the classical barrier to capture without light. Any error in HSE06's gap passes into these energies.", "At a charge of +4, +3, +2, 0 and −2 at least one starting structure didn't settle, or rearranged the whole cell, and is left out. At a charge of −2 or above, the vacancy's holes can bond the anions around it in many ways. So further starting structures brought those anions together, or moved one towards the empty site. The most promising new structures, if any, were also relaxed in r²SCAN, and count where it finds them clearly lower. A still lower one isn't ruled out. Not every starting structure settled in the search for a distortion that traps a hole at a charge of −4, so a lower state at a charge of −3 may have been missed. (+1/0) lies inside r²SCAN's own valence band, and is in the gap only if it really stays put while that edge moves to HSE06's.", "These further numbers aren't settled. States at a charge of −1 and −2 aren't counted, since the whole cell rearranged. If they are counted, then by r²SCAN's own states, at +4, +2, +1, 0, −1, −2, −3 and −4, the metastable (−1/−2) lies 1.86 eV above the valence-band top, (0/−3) lies 1.87 eV above the valence-band top, the uncounted state at a charge of −1 misses being stable by 0.02 eV and the uncounted state at a charge of −2 misses being stable by 0.02 eV. At a charge of −3 the search for a trapped hole found one that is bound by 2.98 eV, but without the hole that structure relaxes in PBEsol to 0.42 eV below the counted one at −4. The distortion that traps the hole costs 1.22 eV, so that its light would peak at 0.02 eV.", "At a charge of 0 it has in effect become Ag on Ti's site beside a vacancy of Ag. No barrier to that change was calculated, so a plain vacancy may persist, with other levels. Only the nearest neighbours are listed, so longer bonds may be left out.", "The remaining notes are on the crystal's structure and ground state.", "The crystal lies 11 meV per atom above another structure of this formula, one built by analogy with a form of Li₂HfF₆, in space group P-31m."], "on_the_method": {"known_error": "This sort of defect wasn't checked systematically, but donors' levels deeper than 0.1 eV were 0.4 eV from measured ones on average, and anion vacancies' 0.6 eV; formation energies were 0.5 eV off for Schottky and Frenkel pairs, nearly all in halides, and a like calculation of neutral oxygen vacancies was 0.8 eV off."}}, "run_times": {"this_property": ["Our DFT code, r²SCAN single point, 2 runs (18 atoms): 8 s (36 k-points) and 12 s (150 k-points) on 4 vCPUs (Intel Xeon).", "Our DFT code, HSE06 single point with band energies (18 atoms, 75 k-points, bands at 1 k-point): 80 s on 16 vCPUs (Intel Xeon).", "Our DFT code, r²SCAN single point with band energies (18 atoms, 64 k-points, bands at 4 k-points): 11 s on 4 vCPUs (Intel Xeon).", "Our DFT code, r²SCAN DFPT Γ-point phonons, permittivity and Born charges with their ground state (18 atoms, 64 k-points, further k-points of its own for the field's response): 52 s on 16 vCPUs (AMD EPYC).", "pydefect, finite-size charge corrections, 74 runs: 1 to 8 s each on 4 vCPUs, summing to 3.0 min.", "Its runs, timed or not, include those on the perfect crystal, and any on an element, but not those behind its hull of competing phases."]}}